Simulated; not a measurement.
{"formula": "PbB5O7F3", "space_group": "Cmc2_1", "property": "band gap under pressure", "method": {"name": "r²SCAN, from cells of slightly less and more volume with the shape and atoms relaxed, at 0 K", "program": "dft", "known_error": "In our tests of r²SCAN on nine mostly stiff crystals without moments, the gap's dE/d ln V was on average 1.0 eV from the measured one and its dE/dP 7 meV per GPa, though a soft crystal's error per GPa can be many times that."}, "notes": ["The slopes leave out spin–orbit coupling, which can change them.", "The remaining notes are on the crystal's structure and ground state.", "The gap in r²SCAN is typically 20 to 30% too narrow, by our tests.", "With spin–orbit coupling a gap in r²SCAN is usually too narrow, so it needn't be nearer the real one than the gap without."], "caution": "Some of these results are doubtful; see the notes after them.", "values": {"gap_slope_with_pressure_meV_per_GPa": null, "gap_slope_with_log_volume_eV": null, "least_direct_gap_slope_with_log_volume_eV": null, "hydrostatic_bulk_modulus_GPa": 32.7}, "structure": {"cell": {"a": 10.05, "b": 8.762, "c": 8.091}, "sites": [["Pb", "4a", 0, 0.232, 0], ["B", "4a", 0, 0.178, 0.3879], ["B", "8b", 0.1354, 0.3586, 0.5794], ["B", "8b", 0.2327, 0.2386, 0.3241], ["O", "4a", 0, 0.3136, 0.503], ["O", "8b", 0.1142, 0.1751, 0.2805], ["O", "8b", 0.1526, 0.2816, 0.7363], ["O", "8b", 0.2417, 0.3223, 0.4657], ["F", "4a", 0, 0.0471, 0.4931], ["F", "8b", 0.1327, 0.4819, 0.1036]], "relaxed_in": "r²SCAN", "starting_structure": "a measured one from the Crystallography Open Database"}, "ground_state": {"method": "r²SCAN", "program": "dft", "energy_above_hull_meV_per_atom": 0, "band_gap_eV": 6.25, "band_gap_with_spin_orbit_eV": 5.29, "magnetic_order": "none"}, "notes_on_the_results": {"notes": ["With 2% less and more volume (steps of 0.02 in ln V), and the shape and atoms relaxed, the pressure changes by +0.67 and −0.63 GPa, which is a bulk modulus of 32.7 GPa. Each 1% of volume changes a by 0.10%, b by 0.39% and c by 0.50%.", "The r²SCAN gap changes by +11 meV when squeezed and by −23 meV when stretched. Those make no single slope. The squeezed side alone gives a dE/d ln V of −0.53 eV and the stretched side −1.14, and neither counts as a result.", "The least direct gap changes by +9 meV when squeezed and by −27 meV when stretched. Those make no single slope. The squeezed side alone gives a dE/d ln V of −0.44 eV and the stretched side −1.36, and neither counts as a result."]}, "run_times": {"this_property": ["r²SCAN relaxation in a fixed cell, 8 runs (32 atoms, 128 k-points): from 10 s (1 step) to 48 s (4 steps) on 16 vCPUs, summing to 3.7 min.", "r²SCAN single point with band energies, 3 runs (32 atoms, 32 k-points, bands at 40 k-points): 9 to 20 s each on 16 vCPUs, summing to 39 s.", "Together these used 70 vCPU-minutes."]}}